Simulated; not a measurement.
{"formula": "Tl2Ba2CaCu2O8", "space_group": "I4/mmm", "property": "altermagnetism and spin splitting", "method": {"name": "r²SCAN", "program": "dft", "known_error": "Its classing of a given order agreed with a second analysis for all 137 antiferromagnets in our tests, so it is as sure as the calculated order and structure."}, "notes": ["These values belong to the calculated collinear order, which may well not be the real one, and another order would have others.", "The values leave out spin–orbit coupling.", "The remaining notes are on the crystal's structure and ground state.", "r²SCAN binds monovalent Cu in oxides too weakly against divalent Cu and the metal, by about 0.1 eV for each Cu atom in our test against measurement. So it makes Cu₂O unstable against CuO and Cu, though the real one is stable.", "Without a U, r²SCAN can turn an insulating oxide or halide with moments into a metal.", "r²SCAN can give a metal moments that are too large, or that the real one lacks, and can choose the wrong order."], "caution": "The crystal's structure or ground state is in some doubt; see the notes after the results.", "structure": {"cell": {"a": 3.846, "c": 29.987}, "sites": [["Tl", "4e", 0, 0, 0.2878], ["Ba", "4e", 0, 0, 0.1166], ["Ca", "2a", 0, 0, 0], ["Cu", "4e", 0, 0, 0.4496], ["O", "4e", 0, 0, 0.2195], ["O", "4e", 0, 0, 0.3545], ["O", "8g", 0, 0.5, 0.0519]], "relaxed_in": "r²SCAN", "starting_structure": "a calculated one from the Materials Project"}, "values": {"is_altermagnet": false, "largest_spin_moment_within_a_sphere_μB": 0.44}, "ground_state": {"method": "r²SCAN", "program": "dft", "energy_above_hull_meV_per_atom": 3, "magnetic_order": "antiferromagnetic"}, "notes_on_the_results": {"notes": ["In the calculated order, spins are opposed in all of the Cu–Cu pairs at 3.02 Å and in all at 3.85 Å. The real crystal's pattern can be another.", "It isn't an altermagnet, since a translation takes one spin's atoms to the other's, which makes the two spins' bands the same at every k-point. None of the orders that were searched is one.", "The remaining notes are on the crystal's structure and ground state.", "Learned potentials relaxed some other structures of this formula and put them higher, and DFT didn't calculate them, so one may still be lower."]}}